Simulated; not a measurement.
{"material": "Cmcm ZrTe₅(010) on Cmcm TaB(010)", "family": "joints between two conductors", "design": {"substrate": "TaB", "film": "ZrTe5", "fit": 1}, "method": "One abrupt interface between two stoichiometric slabs in vacuum, at 0 K, with the film strained to the substrate. Indices are on the axes of each space group's standard setting. Each crystal was relaxed beforehand in r²SCAN+rVV10 in VASP. The learned potential PET-MAD ranked its faces and endings, and with D3 chose the arrangement, and but for magnetic metals and some other magnets set the film's thinning and inner displacements and each slab's far face, which DFT holds as they are. r²SCAN+rVV10 in our DFT code (PAW, 480 eV, dipole correction) relaxed up to 6 Å on each side of the interface, and the same atoms of each slab alone, for up to three pairs of endings. The values are those of the pair with the highest work of separation less the cost of its two cuts, which is the potential's less what the bare slabs gain in DFT.", "check_against_measurements": {"summary": "The works were compared with published values for 30 pairs. The 6 pairs of solid elements, whose values rest on estimated surface energies, were 0.27 J/m² off (root mean square), but the 24 of a metal on a carbide, nitride or boride, mostly measured as liquid drops and then raised by 28% (the median by which the solid metals' calculated surface energies exceed their liquids' measured surface tensions), were 1.3 J/m² too high on average, and their differences hardly beat predicting none (1.15 against 1.26 J/m²). The work functions of 41 faces, nearly all of elements, were 0.31 eV off, and 0.11 eV too low on average. Works between other compounds, and the distance, are unchecked. About a fifth of the library was added after this comparison: most of its magnets, ordered alloys and semimetals, every crystal of over 24 atoms, and those with Pr, Nd or a noble gas.", "properties": {"work of separation": {"bar": "missed, with an error in a change of 1.18 J/m², against a bar of 0.45 and 1.44 for predicting no change", "least_change_taken_as_resolved": "1.45 J/m²"}, "contact potential": {"bar": "missed, with an error in a change of 0.41 eV, against a bar of 0.30 and 0.82 for predicting no change", "least_change_taken_as_resolved": "0.45 eV"}}}, "warnings": ["Nothing tests how far the two crystals would react in time, or whether this interface could be grown. Other faces, endings or oxygen contents can give very different values."], "caution": "Some of these results are doubtful; see the notes after them.", "substrate": {"formula": "TaB", "space_group": "Cmcm", "lattice_lengths_A": [3.273, 8.664, 3.15], "face": "(010)", "cells_in_the_ending": 1, "outer_planes_before_relaxing": "B, Ta at 0.7 Å, Ta at 2.5 Å", "on_the_relaxed_bare_face": "each element's outermost atom lies at a depth of 0.0 Å for B and 0.4 Å for Ta", "bare_work_function_eV": 4.92}, "film": {"formula": "ZrTe5", "space_group": "Cmcm", "lattice_lengths_A": [4.016, 14.85, 13.684], "face": "(010)", "cells_in_the_ending": 1, "outer_planes_before_relaxing": "Te₂, ZrTe at 1.6 Å, Te₂ at 2.1 Å", "on_the_relaxed_bare_face": "each element's outermost atom lies at a depth of 0.0 Å for Te and 1.6 Å for Zr", "note": "The lattice lengths are the unstrained crystal's, and the bare levels the strained film's.", "bare_work_function_eV": 4.79}, "fit": "3 cells of ZrTe₅(010) on 16 of TaB(010), with [100] along [001], in 165.0 Å² and 264 atoms; the film is strained by +4.6% and −4.3% in the plane and −0.2% along its normal", "values": {"work_of_separation_J_per_m2": 0.54, "shortest_distance_across_A": 2.2, "contact_potential_eV": -0.13}, "standard_errors": {"contact_potential_eV": 0.09}, "definitions": {"work_of_separation_J_per_m2": "The energy to part the interface into two relaxed slabs, with the film still strained.", "shortest_distance_across_A": "The shortest distance between an atom of the substrate and one of the film.", "contact_potential_eV": "The film's work function less the substrate's, on the bare faces that join.", "standard_errors": "Rough allowances for tied endings, a field in a slab, charge in r²SCAN's bands or a semimetal's gap on the k-mesh. They aren't statistical, and leave out the method's own error."}, "search": ["the learned potential PET-MAD, with D3's dispersion, relaxed 32 placings of 2 pairs of endings, and has a work of separation of 0.93 J/m² for this one", "TaB ends, before relaxing and in one cell of its face, in B, Ta at 0.7 Å, Ta at 2.5 Å", "ZrTe₅ ends, before relaxing and in one cell of its face, in Te₂, ZrTe at 1.6 Å, Te₂ at 2.1 Å"], "other_endings": [], "bonding": "shortest distance across 2.20 Å (Te–B, the film's atom first); contacts within 1.17 times their covalent radii and 0.7 Å of both atoms' shortest: Te–B 3.6 per nm² at 2.20–2.28 Å, Te–Ta 4.8 per nm² at 2.90–2.97 Å", "structure": {"cell_A": [[12.601, 0.0, 0.0], [0.0, 13.091, 0.0], [0.0, 0.0, 40.32]], "symbols": "B Ta Ta B B Ta Ta B B Ta Ta B B Ta Ta B B Ta Ta B B Ta Ta B B Ta Ta B B Ta Ta B B Ta Ta B B Ta Ta B B Ta Ta B B Ta Ta B B Ta Ta B B Ta Ta B B Ta Ta B B Ta Ta B B Ta Ta B B Ta Ta B B Ta Ta B B Ta Ta B B Ta Ta B B Ta Ta B B Ta Ta B B Ta Ta B B Ta Ta B B Ta Ta B B Ta Ta B B Ta Ta B B Ta Ta B B Ta Ta B B Ta Ta B B Ta Ta B B Ta Ta B B Ta Ta B B Ta Ta B B Ta Ta B B Ta Ta B B Ta Ta B B Ta Ta B B Ta Ta B B Ta Ta B B Ta Ta B B Ta Ta B B Ta Ta B B Ta Ta B B Ta Ta B B Ta Ta B B Ta Ta B Te Te Te Zr Te Te Te Te Zr Te Te Te Te Te Te Zr Te Te Te Te Zr Te Te Te Te Te Te Zr Te Te Te Te Zr Te Te Te Te Te Te Zr Te Te Te Te Zr Te Te Te Te Te Te Zr Te Te Te Te Zr Te Te Te Te Te Te Zr Te Te Te Te Zr Te Te Te", "substrate_atoms": 192, "positions_from_the_learned_potential_A": [[0.79, 13.09, 6.97], [2.37, 1.64, 7.34], [0.79, 13.09, 9.25], [2.36, 1.64, 9.93], [0.79, 1.64, 11.01], [2.36, 3.27, 11.73], [0.79, 1.64, 13.54], [2.36, 3.27, 14.27], [0.79, 13.09, 15.34], [2.37, 1.64, 16.02], [0.78, 13.07, 17.97], [2.37, 1.63, 18.29], [0.79, 3.27, 6.97], [2.37, 4.91, 7.34], [0.79, 3.27, 9.25], [2.36, 4.91, 9.93], [0.79, 4.91, 11.01], [2.36, 6.55, 11.73], [0.79, 4.91, 13.54], [2.36, 6.55, 14.27], [0.8, 3.27, 15.32], [2.37, 4.91, 16.02], [0.78, 3.28, 18.12], [2.37, 4.92, 18.29], [0.79, 6.54, 6.97], [2.37, 8.18, 7.34], [0.79, 6.54, 9.25], [2.36, 8.18, 9.93], [0.79, 8.18, 11.01], [2.36, 9.82, 11.73], [0.79, 8.18, 13.54], [2.36, 9.82, 14.26], [0.79, 6.55, 15.34], [2.36, 8.19, 16.02], [0.78, 6.58, 17.97], [2.37, 8.19, 18.33], [0.79, 9.82, 6.97], [2.37, 11.45, 7.34], [0.79, 9.82, 9.25], [2.36, 11.45, 9.93], [0.79, 11.45, 11.01], [2.36, 13.09, 11.73], [0.79, 11.46, 13.54], [2.36, 13.09, 14.27], [0.79, 9.82, 15.35], [2.36, 11.45, 16.02], [0.79, 9.82, 17.95], [2.37, 11.45, 18.33], [3.94, 13.09, 6.97], [5.52, 1.64, 7.34], [3.94, 13.09, 9.25], [5.51, 1.64, 9.93], [3.94, 1.64, 11.01], [5.51, 3.27, 11.73], [3.94, 1.64, 13.54], [5.51, 3.27, 14.28], [3.94, 13.09, 15.34], [5.51, 1.64, 16.03], [3.94, 13.05, 17.92], [5.51, 1.63, 18.32], [3.94, 3.27, 6.97], [5.52, 4.91, 7.34], [3.94, 3.27, 9.25], [5.51, 4.91, 9.93], [3.94, 4.91, 11.01], [5.51, 6.55, 11.73], [3.94, 4.91, 13.54], [5.51, 6.55, 14.27], [3.94, 3.27, 15.36], [5.51, 4.91, 16.03], [3.94, 3.28, 18.02], [5.51, 4.92, 18.32], [3.94, 6.54, 6.97], [5.52, 8.18, 7.34], [3.94, 6.54, 9.25], [5.51, 8.18, 9.93], [3.94, 8.18, 11.01], [5.51, 9.82, 11.73], [3.94, 8.18, 13.54], [5.51, 9.82, 14.26], [3.94, 6.55, 15.34], [5.52, 8.19, 16.02], [3.94, 6.59, 17.92], [5.52, 8.19, 18.33], [3.94, 9.82, 6.97], [5.52, 11.45, 7.34], [3.94, 9.82, 9.25], [5.51, 11.45, 9.93], [3.94, 11.45, 11.01], [5.51, 13.09, 11.73], [3.94, 11.46, 13.54], [5.51, 0.0, 14.27], [3.94, 9.82, 15.34], [5.52, 11.45, 16.02], [3.94, 9.82, 17.92], [5.52, 11.45, 18.33], [7.09, 13.09, 6.97], [8.67, 1.64, 7.34], [7.09, 13.09, 9.25], [8.66, 1.64, 9.93], [7.09, 1.64, 11.01], [8.66, 3.27, 11.73], [7.08, 1.64, 13.54], [8.66, 3.27, 14.27], [7.08, 13.09, 15.35], [8.65, 1.64, 16.03], [7.1, 13.07, 17.98], [8.74, 1.65, 18.3], [7.09, 3.27, 6.97], [8.67, 4.91, 7.34], [7.09, 3.27, 9.25], [8.66, 4.91, 9.93], [7.09, 4.91, 11.01], [8.66, 6.55, 11.73], [7.08, 4.91, 13.54], [8.66, 6.55, 14.27], [7.08, 3.27, 15.32], [8.65, 4.91, 16.03], [7.12, 3.28, 18.14], [8.74, 4.9, 18.3], [7.09, 6.54, 6.97], [8.67, 8.18, 7.34], [7.09, 6.54, 9.25], [8.66, 8.18, 9.93], [7.09, 8.18, 11.01], [8.66, 9.82, 11.73], [7.09, 8.18, 13.54], [8.66, 9.82, 14.26], [7.08, 6.55, 15.35], [8.66, 8.19, 16.02], [7.1, 6.58, 17.98], [8.67, 8.18, 18.33], [7.09, 9.82, 6.97], [8.67, 11.45, 7.34], [7.09, 9.82, 9.25], [8.66, 11.45, 9.93], [7.09, 11.45, 11.01], [8.66, 13.09, 11.73], [7.09, 11.46, 13.54], [8.66, 0.0, 14.27], [7.09, 9.82, 15.35], [8.66, 11.45, 16.02], [7.09, 9.82, 17.96], [8.68, 11.46, 18.33], [10.24, 13.09, 6.97], [11.82, 1.64, 7.34], [10.24, 13.09, 9.25], [11.81, 1.64, 9.93], [10.24, 1.64, 11.01], [11.81, 3.27, 11.73], [10.24, 1.64, 13.54], [11.82, 3.27, 14.26], [10.24, 0.0, 15.34], [11.84, 1.64, 16.03], [10.24, 13.05, 17.85], [11.74, 1.65, 18.3], [10.24, 3.27, 6.97], [11.82, 4.91, 7.34], [10.24, 3.27, 9.25], [11.81, 4.91, 9.93], [10.24, 4.91, 11.01], [11.81, 6.55, 11.73], [10.24, 4.91, 13.55], [11.82, 6.55, 14.26], [10.24, 3.27, 15.34], [11.84, 4.91, 16.03], [10.24, 3.28, 17.8], [11.74, 4.9, 18.31], [10.24, 6.54, 6.97], [11.82, 8.18, 7.34], [10.24, 6.54, 9.25], [11.81, 8.18, 9.93], [10.24, 8.18, 11.01], [11.81, 9.82, 11.73], [10.24, 8.18, 13.54], [11.81, 9.82, 14.26], [10.24, 6.55, 15.34], [11.82, 8.19, 16.02], [10.24, 6.6, 17.85], [11.81, 8.19, 18.33], [10.24, 9.82, 6.97], [11.82, 11.45, 7.34], [10.24, 9.82, 9.25], [11.81, 11.45, 9.93], [10.24, 11.45, 11.01], [11.81, 13.09, 11.73], [10.24, 11.46, 13.54], [11.82, 0.0, 14.26], [10.24, 9.82, 15.35], [11.82, 11.45, 16.02], [10.24, 9.82, 17.99], [11.81, 11.45, 18.33], [12.38, 11.2, 33.35], [12.38, 8.44, 33.34], [1.88, 3.28, 31.75], [10.28, 9.83, 31.72], [12.37, 5.69, 31.17], [12.38, 0.86, 31.18], [1.88, 7.42, 30.05], [1.88, 12.23, 30.04], [12.39, 3.27, 29.52], [12.38, 9.83, 29.48], [1.89, 1.9, 27.9], [1.89, 4.64, 27.9], [10.28, 11.19, 25.87], [10.29, 8.45, 25.88], [12.45, 3.28, 23.86], [12.39, 9.82, 24.3], [10.28, 5.67, 23.57], [10.29, 0.88, 23.57], [12.38, 7.5, 22.6], [12.37, 12.14, 22.6], [1.97, 3.28, 21.62], [10.28, 9.82, 21.94], [12.57, 1.49, 20.35], [12.57, 5.07, 20.35], [3.97, 11.2, 33.35], [3.98, 8.44, 33.34], [6.08, 3.28, 31.75], [1.88, 9.83, 31.72], [3.97, 5.69, 31.17], [3.98, 0.86, 31.18], [6.08, 7.42, 30.05], [6.08, 12.23, 30.04], [3.99, 3.27, 29.52], [3.98, 9.83, 29.48], [6.09, 1.9, 27.9], [6.09, 4.64, 27.9], [1.88, 11.19, 25.87], [1.89, 8.45, 25.88], [3.98, 3.27, 23.88], [3.99, 9.82, 24.29], [1.91, 5.65, 23.49], [1.9, 0.9, 23.49], [4.0, 7.51, 22.57], [3.98, 12.13, 22.58], [6.0, 3.27, 21.65], [1.85, 9.82, 21.97], [3.99, 1.48, 20.29], [3.99, 5.07, 20.29], [8.18, 11.2, 33.35], [8.18, 8.44, 33.34], [10.29, 3.28, 31.75], [6.08, 9.83, 31.72], [8.17, 5.69, 31.17], [8.18, 0.86, 31.18], [10.28, 7.42, 30.05], [10.28, 12.23, 30.04], [8.19, 3.27, 29.52], [8.18, 9.83, 29.48], [10.29, 1.9, 27.9], [10.29, 4.64, 27.9], [6.08, 11.19, 25.87], [6.09, 8.45, 25.88], [8.13, 3.28, 23.89], [8.19, 9.82, 24.3], [6.06, 5.65, 23.51], [6.07, 0.9, 23.51], [8.21, 7.5, 22.61], [8.19, 12.15, 22.61], [10.27, 3.28, 21.87], [6.13, 9.82, 21.97], [7.96, 1.48, 20.35], [7.97, 5.07, 20.36]], "relaxed_positions_A": [[0.79, 13.09, 6.97], [2.37, 1.64, 7.34], [0.79, 13.09, 9.25], [2.36, 1.64, 9.93], [0.79, 1.64, 11.01], [2.36, 3.27, 11.73], [0.79, 1.64, 13.54], [2.36, 3.27, 14.28], [0.79, 13.09, 15.37], [2.36, 1.63, 16.05], [0.79, 13.05, 17.95], [2.36, 1.6, 18.38], [0.79, 3.27, 6.97], [2.37, 4.91, 7.34], [0.79, 3.27, 9.25], [2.36, 4.91, 9.93], [0.79, 4.91, 11.01], [2.36, 6.55, 11.73], [0.79, 4.91, 13.54], [2.36, 6.54, 14.26], [0.79, 3.27, 15.38], [2.36, 4.91, 16.05], [0.79, 3.27, 18.07], [2.36, 4.95, 18.38], [0.79, 6.54, 6.97], [2.37, 8.18, 7.34], [0.79, 6.54, 9.25], [2.36, 8.18, 9.93], [0.79, 8.18, 11.01], [2.36, 9.82, 11.73], [0.79, 8.18, 13.53], [2.36, 9.82, 14.25], [0.79, 6.54, 15.37], [2.36, 8.19, 16.02], [0.79, 6.59, 17.95], [2.36, 8.21, 18.38], [0.79, 9.82, 6.97], [2.37, 11.45, 7.34], [0.79, 9.82, 9.25], [2.36, 11.45, 9.93], [0.79, 11.45, 11.01], [2.36, 13.09, 11.73], [0.79, 11.46, 13.53], [2.36, 13.09, 14.26], [0.79, 9.82, 15.36], [2.36, 11.45, 16.02], [0.79, 9.82, 17.94], [2.36, 11.43, 18.38], [3.94, 13.09, 6.97], [5.52, 1.64, 7.34], [3.94, 13.09, 9.25], [5.51, 1.64, 9.93], [3.94, 1.64, 11.01], [5.51, 3.27, 11.73], [3.93, 1.64, 13.54], [5.51, 3.27, 14.27], [3.93, 13.09, 15.37], [5.5, 1.63, 16.06], [3.94, 13.05, 17.95], [5.59, 1.63, 18.39], [3.94, 3.27, 6.97], [5.52, 4.91, 7.34], [3.94, 3.27, 9.25], [5.51, 4.91, 9.93], [3.94, 4.91, 11.01], [5.51, 6.55, 11.73], [3.93, 4.9, 13.54], [5.51, 6.54, 14.26], [3.93, 3.27, 15.38], [5.5, 4.91, 16.06], [3.93, 3.27, 18.06], [5.59, 4.91, 18.39], [3.94, 6.54, 6.97], [5.52, 8.18, 7.34], [3.94, 6.54, 9.25], [5.51, 8.18, 9.93], [3.94, 8.18, 11.01], [5.51, 9.82, 11.73], [3.94, 8.18, 13.53], [5.51, 9.82, 14.25], [3.93, 6.54, 15.37], [5.51, 8.19, 16.02], [3.94, 6.59, 17.95], [5.52, 8.2, 18.38], [3.94, 9.82, 6.97], [5.52, 11.45, 7.34], [3.94, 9.82, 9.25], [5.51, 11.45, 9.93], [3.94, 11.45, 11.01], [5.51, 13.09, 11.73], [3.94, 11.46, 13.53], [5.51, 0.01, 14.26], [3.93, 9.82, 15.36], [5.51, 11.45, 16.02], [3.93, 9.82, 17.94], [5.52, 11.44, 18.38], [7.09, 13.09, 6.97], [8.67, 1.64, 7.34], [7.09, 13.09, 9.25], [8.66, 1.64, 9.93], [7.09, 1.64, 11.01], [8.66, 3.27, 11.73], [7.09, 1.64, 13.53], [8.66, 3.27, 14.27], [7.08, 13.09, 15.36], [8.66, 1.63, 16.05], [7.09, 13.03, 17.89], [8.66, 1.63, 18.35], [7.09, 3.27, 6.97], [8.67, 4.91, 7.34], [7.09, 3.27, 9.25], [8.66, 4.91, 9.93], [7.09, 4.91, 11.01], [8.66, 6.55, 11.73], [7.09, 4.9, 13.53], [8.66, 6.54, 14.25], [7.08, 3.27, 15.37], [8.66, 4.91, 16.05], [7.1, 3.27, 17.87], [8.66, 4.91, 18.36], [7.09, 6.54, 6.97], [8.67, 8.18, 7.34], [7.09, 6.54, 9.25], [8.66, 8.18, 9.93], [7.09, 8.18, 11.01], [8.66, 9.82, 11.73], [7.09, 8.18, 13.53], [8.66, 9.82, 14.24], [7.08, 6.55, 15.36], [8.66, 8.19, 16.02], [7.09, 6.61, 17.89], [8.66, 8.21, 18.36], [7.09, 9.82, 6.97], [8.67, 11.45, 7.34], [7.09, 9.82, 9.25], [8.66, 11.45, 9.93], [7.09, 11.45, 11.01], [8.66, 13.09, 11.73], [7.09, 11.46, 13.53], [8.66, 0.01, 14.25], [7.08, 9.82, 15.36], [8.66, 11.45, 16.02], [7.09, 9.82, 17.97], [8.66, 11.43, 18.36], [10.24, 13.09, 6.97], [11.82, 1.64, 7.34], [10.24, 13.09, 9.25], [11.81, 1.64, 9.93], [10.24, 1.64, 11.01], [11.81, 3.27, 11.73], [10.24, 1.64, 13.53], [11.82, 3.27, 14.27], [10.24, 0.0, 15.36], [11.82, 1.63, 16.06], [10.23, 13.03, 17.89], [11.73, 1.63, 18.39], [10.24, 3.27, 6.97], [11.82, 4.91, 7.34], [10.24, 3.27, 9.25], [11.81, 4.91, 9.93], [10.24, 4.91, 11.01], [11.81, 6.55, 11.73], [10.24, 4.9, 13.53], [11.81, 6.54, 14.27], [10.24, 3.27, 15.36], [11.82, 4.91, 16.06], [10.23, 3.27, 17.87], [11.73, 4.91, 18.39], [10.24, 6.54, 6.97], [11.82, 8.18, 7.34], [10.24, 6.54, 9.25], [11.81, 8.18, 9.93], [10.24, 8.18, 11.01], [11.81, 9.82, 11.73], [10.24, 8.18, 13.53], [11.81, 9.82, 14.25], [10.24, 6.55, 15.36], [11.82, 8.19, 16.02], [10.23, 6.61, 17.89], [11.8, 8.2, 18.38], [10.24, 9.82, 6.97], [11.82, 11.45, 7.34], [10.24, 9.82, 9.25], [11.81, 11.45, 9.93], [10.24, 11.45, 11.01], [11.81, 13.09, 11.73], [10.24, 11.46, 13.53], [11.81, 0.01, 14.27], [10.24, 9.82, 15.36], [11.82, 11.45, 16.02], [10.24, 9.82, 17.97], [11.8, 11.44, 18.38], [12.82, 11.2, 33.52], [12.82, 8.45, 33.52], [2.33, 3.28, 31.93], [10.72, 9.83, 31.9], [12.81, 5.7, 31.34], [12.82, 0.86, 31.35], [2.32, 7.43, 30.22], [2.32, 12.24, 30.21], [12.83, 3.28, 29.69], [12.82, 9.83, 29.65], [2.33, 1.91, 28.08], [2.33, 4.65, 28.08], [10.73, 11.2, 26.04], [10.73, 8.46, 26.05], [12.9, 3.27, 23.93], [12.83, 9.82, 24.45], [10.74, 5.64, 23.73], [10.74, 0.91, 23.72], [12.81, 7.52, 22.71], [12.8, 12.12, 22.7], [2.35, 3.27, 21.47], [10.69, 9.82, 22.19], [12.84, 1.48, 20.36], [12.84, 5.07, 20.36], [4.42, 11.2, 33.52], [4.42, 8.45, 33.52], [6.53, 3.28, 31.93], [2.32, 9.83, 31.9], [4.41, 5.7, 31.34], [4.42, 0.86, 31.35], [6.52, 7.43, 30.22], [6.52, 12.24, 30.21], [4.43, 3.28, 29.69], [4.42, 9.83, 29.65], [6.53, 1.91, 28.08], [6.53, 4.65, 28.08], [2.32, 11.2, 26.04], [2.33, 8.46, 26.05], [4.39, 3.27, 23.92], [4.43, 9.82, 24.45], [2.33, 5.57, 23.48], [2.34, 0.98, 23.48], [4.46, 7.52, 22.7], [4.46, 12.12, 22.69], [6.65, 3.28, 21.96], [2.33, 9.82, 22.18], [4.47, 1.48, 20.36], [4.47, 5.07, 20.36], [8.62, 11.2, 33.52], [8.62, 8.45, 33.52], [10.73, 3.28, 31.93], [6.52, 9.83, 31.9], [8.61, 5.7, 31.34], [8.62, 0.86, 31.35], [10.72, 7.43, 30.22], [10.72, 12.24, 30.21], [8.63, 3.28, 29.69], [8.62, 9.83, 29.65], [10.73, 1.91, 28.08], [10.73, 4.65, 28.08], [6.52, 11.2, 26.04], [6.53, 8.46, 26.05], [8.64, 3.27, 24.18], [8.63, 9.82, 24.51], [6.53, 5.64, 23.72], [6.53, 0.9, 23.71], [8.64, 7.52, 22.8], [8.63, 12.12, 22.79], [10.65, 3.28, 21.97], [6.59, 9.82, 22.18], [8.65, 1.53, 20.56], [8.66, 5.03, 20.56]], "largest_force_eV_per_A": 0.035}, "notes_on_the_results": {"warnings": ["ZrTe₅ has few states at its Fermi level, which its faces, strain or doping can therefore move, and it's calculated without spin–orbit coupling. On this k-mesh its slab shows a gap of 0.19 eV, within which that level is unsure, and the standard errors allow half of it."]}, "run_times": ["structure search with the learned potential PET-MAD and D3 (264 atoms): 715 s on 16 vCPUs (AMD EPYC).", "r²SCAN+rVV10 relaxation of a slab in our DFT code, 4 runs (72 to 264 atoms): 121 to 3,809 s each on 16 vCPUs (AMD EPYC, Intel Xeon).", "r²SCAN+rVV10 single point of a slab in our DFT code, 2 runs (192 to 264 atoms): 361 to 1,260 s each on 60 vCPUs (Intel Xeon).", "r²SCAN+rVV10 single point of a slab in our DFT code (72 atoms): 69 s on 16 vCPUs (AMD EPYC)."]}